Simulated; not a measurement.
{"formula": "Cu2In2Te3S", "space_group": "C2", "property": "point defect", "of": {"defect": "Cu vacancy"}, "method": {"name": "r²SCAN+rVV10 supercell at one k-point, searched from several starting structures in PBEsol, corrected for its size, and set against HSE06's band edges", "program": "VASP 6.6.1, with our DFT code for the band edges and the permittivity, and pydefect 0.10.1 for the correction", "known_error": "This sort of defect wasn't checked systematically, but donors' levels deeper than 0.1 eV were 0.4 eV from measured ones on average, and anion vacancies' 0.6 eV; formation energies were 0.5 eV off for Schottky and Frenkel pairs, nearly all in halides, and a like calculation of neutral oxygen vacancies was 0.8 eV off."}, "notes": ["The remaining notes are on the crystal's structure and ground state.", "r²SCAN+rVV10 puts Cu's and Ag's filled d levels too high, so such a compound's gap is typically 0.6 to 1.1 eV too narrow, and can close.", "With spin–orbit coupling a gap in r²SCAN+rVV10 is usually too narrow, so it needn't be nearer the real one than the gap without."], "caution": "Some of these results are doubtful; see the notes after them.", "values": {"host_band_gap_eV": 0.99, "stable_charges": [0, -1], "transition_levels": [{"charges": "0/-1", "above_valence_band_eV": 0.03, "below_conduction_band_eV": 0.96, "kind": "shallow acceptor"}], "formation_energy_with_fermi_level_at_valence_band_top_eV": {"0": 0.49, "-1": 0.53}, "formation_energy_with_fermi_level_in_mid_gap_eV": 0.03, "growth_for_these_energies": {"favours_the_defect": "most", "chemical_potentials_from_elements_at_0_K_eV": {"Cu": -0.24}, "in_equilibrium_with": ["the phases into which the crystal would decompose, in its place", "elemental Te", "solid CuInS₂ from the Materials Project", "solid CuInTe₂ from the Materials Project", "solid In₈Te₁₂S₃ from OQMD"]}, "opposite_growth": {"chemical_potentials_from_elements_at_0_K_eV": {"Cu": 0.0}, "in_equilibrium_with": ["the phases into which the crystal would decompose, in its place", "elemental Cu"], "adds_to_formation_energy_eV": 0.24}}, "structure": {"cell": {"a": 13.473, "b": 6.014, "c": 6.04, "beta": 116.6}, "sites": [["Cu", "4c", 0.1131, 0, 0.8351], ["In", "4c", 0.1203, 0.4564, 0.3844], ["Te", "2a", 0, 0.759, 0], ["Te", "4c", 0.2492, 0.7257, 0.7884], ["S", "2b", 0, 0.2036, 0.5]], "relaxed_in": "r²SCAN+rVV10", "starting_structure": "a calculated one from the Open Quantum Materials Database"}, "ground_state": {"method": "r²SCAN+rVV10", "program": "our DFT code", "energy_above_hull_meV_per_atom": 20, "magnetic_order": "none"}, "notes_on_the_results": {"notes": ["Charges from +1 to −1 were calculated, in a supercell of 48 atoms whose images lie 11.3 Å apart. There, at one mean-value k-point, away from Γ, VASP relaxed six defect structures with PBEsol, and then, with r²SCAN+rVV10, the best at each charge that the defect held. A relaxation stops, often at its first step in the second functional, once it is predicted to gain under 4 meV more in the first or 8 meV in the second, and that gain is counted. One that runs out of steps may have up to 50 meV left. The size correction (after Kumagai and Oba) uses a static permittivity of 12.5 to 13.7 by axis, from our DFT code's perturbation theory with r²SCAN. That functional gives this crystal a direct gap of only 0.45 eV, so the permittivity is a rough one, from a coarse k-mesh that avoids the points of high symmetry.", "Aligned by the mean electrostatic potential, HSE06's valence-band top lies 0.42 eV below r²SCAN+rVV10's, and its conduction-band bottom 0.15 eV above r²SCAN+rVV10's, whose gap is 0.43 eV with the supercell's settings. These values leave out spin–orbit coupling, which narrows the ground state's gap by 0.12 eV. Unless it is said below, a deep level stays put while those edges move, so its depth changes by that edge's shift.", "The level (0/−1) is shallow: no deeper state of its hole was found by a search that began in PBEsol, and a hydrogen-like model with a calculated band mass of 0.42 free-electron masses binds it by roughly 0.034 eV.", "At a charge of −1, its nearest S (at first 2.27 Å away) moves by under 0.05 Å on average, and its 3 nearest Te (at first 2.57 to 2.60 Å away) move about 0.15 Å inwards.", "These energies put the crystal 20 meV per atom above its competing phases of other formulas, which is within the functional's error, so it is taken as level with them, which narrows the chemical potentials' range or fixes them.", "With the Fermi level less than 0.47 eV below the conduction-band bottom its energy is below zero, so it would form until it had pushed the Fermi level back."]}, "run_times": {"this_property": ["Our DFT code, r²SCAN single point, 2 runs (8 atoms): 14 s (50 k-points) and 20 s (200 k-points) on 4 vCPUs.", "Our DFT code, r²SCAN single point with band energies, 3 runs (8 atoms): from 10 s (5×5×5 k-mesh, bands at 4 k-points) to 40 s (96 k-points, bands at 194 k-points) on 4 vCPUs, summing to 67 s.", "Our DFT code, HSE06 single point with band energies (8 atoms, 75 k-points, bands at 1 k-point): 2.0 min on 16 vCPUs (Intel Xeon).", "Our DFT code, HSE06 single point (8 atoms, 75 k-points): 62 s on 16 vCPUs (AMD EPYC).", "Our DFT code, r²SCAN DFPT permittivity and Born charges with their ground state (8 atoms, 48 k-points): 6.6 min on 4 vCPUs (AMD EPYC 9R45).", "Our DFT code, r²SCAN DFPT Γ-point phonons with their ground state (8 atoms, 48 k-points): 29 min on 4 vCPUs (AMD EPYC 9R45).", "pydefect, finite-size charge corrections, 5 runs: 2 to 3 s each on 4 vCPUs (AMD EPYC), summing to 13 s.", "Its runs, timed or not, include those on the perfect crystal, and any on an element, but not those behind its hull of competing phases."]}}